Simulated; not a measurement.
{"formula": "SrHfS3", "space_group": "R-3", "property": "relaxed structure and formation energy", "method": {"name": "r²SCAN+rVV10", "program": "dft"}, "notes": ["A learned potential took the relaxation's first steps, and DFT finished it. No distortion of lower symmetry was looked for, except any that an order of spins or orbitals brings, so the crystal may be unstable against one.", "The values with spin–orbit coupling rest on a further run, with no atom moved. All the others leave it out.", "The hull is built from a list of measured and predicted phases of these elements, in the same method. Most of those were relaxed by a learned potential and then loosely by DFT, which in a few left the potential's cell as it was.", "In our tests the cohesive energies of 22 transition metals missed by 0.4 eV per atom on average, and a compound carries its elements' errors in proportion.", "The gap in r²SCAN+rVV10 is typically 20 to 30% too narrow, by our tests."], "structure": {"cell": {"a": 6.753, "c": 19.009}, "sites": [["Sr", "6c", 0, 0, 0.1353], ["Hf", "6c", 0, 0, 0.3394], ["S", "18f", 0.0089, 0.4043, 0.9215]], "relaxed_in": "r²SCAN+rVV10", "before_relaxation": {"source": "a calculated one from the Alexandria database", "space_group": "R-3", "cell": {"a": 6.789, "c": 19.262}, "sites": [["Sr", "6c", 0, 0, 0.1361], ["Hf", "6c", 0, 0, 0.3394], ["S", "18f", 0.0094, 0.4044, 0.9223]]}}, "values": {"formation_energy_eV_per_atom": -2.057, "energy_above_hull_meV_per_atom": 65, "cohesive_energy_eV_per_atom": 5.63, "band_gap_eV": 2.75, "gap_is_direct": false, "least_direct_gap_eV": 2.88, "density_g_per_cm3": 4.81, "volume_Å3_per_atom": 25.02, "magnetic_order": "none", "formation_energy_with_spin_orbit_eV_per_atom": -2.055, "band_gap_with_spin_orbit_eV": 2.73, "least_direct_gap_with_spin_orbit_eV": 2.86, "dimensions_of_bonding": 3, "is_polar": false, "nearest_neighbours_Å": {"Hf–S": 2.52, "Sr–S": 2.91}, "neighbours": {"Sr": "6 S (3 at 2.91 and 3 at 3.04 Å) [SrS₆ octahedron, angles 70 to 107°]", "Hf": "6 S (3 at 2.52 and 3 at 2.58 Å) [HfS₆ octahedron, angles 80 to 104°]", "S": "2 Hf at 2.52 and 2.58 Å (100° apart) and 2 Sr at 2.91 and 3.04 Å"}, "shortest_distances_of_other_pairs_Å": {"Sr–Hf": 3.88, "Hf–Hf": 3.91}, "lowest_mixture_of_other_formulas": [{"formula": "Sr2HfS4", "space_group": "Pbam", "share_of_atoms": 0.7, "formation_energy_eV_per_atom": -2.197, "structure_is_from": "Alexandria"}, {"formula": "HfS2", "space_group": "P-3m1", "share_of_atoms": 0.3, "formation_energy_eV_per_atom": -1.806, "structure_is_from": "the Materials Project"}], "energy_above_that_mixture_meV_per_atom": 23}, "notes_on_the_results": {"notes": ["Through its 6 S, Sr shares a face with 1 Hf, edges with 3 Sr, and corners with 9 Hf. Through its 6 S, Hf shares a face with 1 Sr, edges with 3 Hf, and corners with 9 Sr.", "The formation energy is relative to fcc Sr (ferromagnetic in r²SCAN+rVV10, unlike the real metal; the moments lower that metal by about 8 meV per Sr atom), hcp Hf and orthorhombic S₈.", "The crystal lies 65 meV per atom above another structure of this formula, one from OQMD in space group Pnma. That structure has a formation energy of −2.122 eV per atom and 22.4 Å³ per atom, and is listed with 20 atoms in its primitive cell. On its own mesh of k-points, that structure's gap is 0.9 eV in r²SCAN+rVV10 (a full calculation, which looks between those k-points, may find it up to 1 eV narrower, or closed).", "No moments survive from a start with parallel spins.", "The band gap is indirect, from Γ to a point near k = (0.05, 0.3, 0.01). The least direct gap lies at a point near k = (0.02, 0.33, 0.03). Here k is in the reciprocal axes of the conventional cell."], "on_the_method": {"known_error": "On compounds with a large volume per atom in our tests, it missed measured formation enthalpies by 0.06 eV per atom and volumes by 1.7% on average. Its competing phases and elements may have used any of our builds. Put on one zero, their energies agreed within 0.13 meV per atom in nine of ten, but about one magnetic run in fifty ended in another state."}}, "run_times": {"relaxation_and_ground_state": ["The learned potential PET-MAD, first guess at the structure, which DFT may not use (10 atoms): 12 s on 4 vCPUs (AMD EPYC).", "r²SCAN+rVV10 single point, 3 runs (10 atoms): from 8 s (25 k-points) to 15 s (50 k-points, spin-polarised) on 4 vCPUs (AMD EPYC), summing to 35 s.", "r²SCAN+rVV10 relaxation (10 atoms, 50 k-points, 6 steps): 5 s on 16 vCPUs (AMD EPYC).", "r²SCAN+rVV10 single point with band energies, 4 runs (10 atoms, 50 k-points): from 12 s (bands at 30 k-points) to 18 s (bands at 34 k-points) on 4 vCPUs (AMD EPYC), summing to 63 s.", "r²SCAN+rVV10+SOC single point with band energies (10 atoms, 25 k-points, bands at 11 k-points): 7 s on 16 vCPUs (AMD EPYC).", "Together these used 11 vCPU-minutes."]}}